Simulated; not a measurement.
{"formula": "KPdSn", "space_group": "C2/m", "property": "relaxed structure and formation energy", "method": {"name": "r²SCAN", "program": "dft", "known_error": "On alloys and other crystals with few anions or none in our tests, it missed measured formation enthalpies by 0.05 eV per atom and volumes by 1.5% on average. Its competing phases and elements may have used any of our builds. Put on one zero, their energies agreed within 0.13 meV per atom in nine of ten, but about one magnetic run in fifty ended in another state."}, "notes": ["A learned potential took the relaxation's first steps, and DFT finished it. No distortion of lower symmetry was looked for, except any that an order of spins or orbitals brings, so the crystal may be unstable against one.", "The values with spin–orbit coupling rest on a further run, with no atom moved. All the others leave it out.", "The hull is built from a list of measured and predicted phases of these elements, in the same method. Most of those were relaxed by a learned potential and then loosely by DFT, which in a few left the potential's cell as it was.", "In our tests the cohesive energies of 22 transition metals missed by 0.4 eV per atom on average, and a compound carries its elements' errors in proportion.", "The states at the Fermi level are averaged over about 0.1 eV.", "The formation energy is relative to bcc K, fcc Pd (ferromagnetic in r²SCAN, unlike the real metal; the moments lower that metal by about 10 meV per Pd atom) and grey Sn.", "r²SCAN puts grey tin, the reference for Sn, about 0.1 eV per atom too far below white tin, the metal (against the real difference in Mehl et al., arXiv:2010.07168). So a metal's formation energy can be about 0.1 eV too high for each Sn atom, as our fit to measured intermetallics also finds, with a wide scatter. That changes its energy above the hull only where elemental Sn is a competing phase."], "structure": {"cell": {"a": 6.547, "b": 7.144, "c": 7.615, "beta": 93.06}, "sites": [["K", "4i", 0.2419, 0, 0.339], ["Pd", "4g", 0, 0.2093, 0], ["Sn", "4i", 0.2855, 0, 0.8598]], "relaxed_in": "r²SCAN", "before_relaxation": {"source": "a guess, made by putting other elements into another crystal's structure, and relaxing or resizing it with learned potentials", "space_group": "C2/m", "cell": {"a": 6.443, "b": 7.22, "c": 7.631, "beta": 93.9}, "sites": [["K", "4i", 0.2374, 0, 0.3418], ["Pd", "4g", 0, 0.2027, 0], ["Sn", "4i", 0.2944, 0, 0.8632]]}}, "values": {"formation_energy_eV_per_atom": -0.442, "energy_above_hull_meV_per_atom": 0, "cohesive_energy_eV_per_atom": 3.18, "band_gap_eV": 0.0, "states_at_fermi_level_per_eV_per_atom": 0.23, "unenhanced_sommerfeld_coefficient_mJ_per_K2_per_mol_of_atoms": 0.54, "density_g_per_cm3": 4.93, "volume_Å3_per_atom": 29.64, "magnetic_order": "none", "formation_energy_with_spin_orbit_eV_per_atom": -0.439, "band_gap_with_spin_orbit_eV": 0.0, "states_at_fermi_level_with_spin_orbit_per_eV_per_atom": 0.23, "dimensions_of_bonding": 3, "is_polar": false, "nearest_neighbours_Å": {"Pd–Sn": 2.66, "K–Pd": 3.31}, "neighbours": {"K": "4 Pd (2 at 3.31 and 2 at 3.78 Å), 6 Sn at 3.52 to 3.96 Å and 2 K at 4.07 and 4.11 Å", "Pd": "4 Sn (2 at 2.66 and 2 at 2.70 Å), 3 Pd (1 at 2.99 and 2 at 3.32 Å) and 4 K (2 at 3.31 and 2 at 3.78 Å)", "Sn": "4 Pd (2 at 2.66 and 2 at 2.70 Å), 1 Sn at 3.44 Å and 6 K at 3.52 to 3.96 Å"}, "lowest_mixture_of_other_formulas": [{"formula": "K4PdSn4", "space_group": "C2/c", "share_of_atoms": 0.5, "formation_energy_eV_per_atom": -0.415, "structure_is_from": "our own calculations"}, {"formula": "K2Pd2Sn", "space_group": "P-3m1", "share_of_atoms": 0.278, "formation_energy_eV_per_atom": -0.342, "structure_is_from": "Alexandria"}, {"formula": "Pd3Sn", "space_group": "Pm-3m", "share_of_atoms": 0.222, "formation_energy_eV_per_atom": -0.5, "structure_is_from": "the Materials Project"}], "energy_above_that_mixture_meV_per_atom": -29}, "notes_on_the_results": {"notes": ["Another structure of this formula, one from Alexandria in space group P4/nmm, lies 10 meV per atom above the crystal.", "The relaxed crystal is itself among the listed phases, one built by analogy with a form of KPdTl.", "No lower state came from starting with parallel spins.", "Its electrons could fill whole bands, but these overlap the next by at least 1.07 eV."]}, "run_times": {"relaxation_and_ground_state": ["The learned potential PET-MAD, first guess at the structure, which DFT may not use (6 atoms): 10 s on 4 vCPUs (AMD EPYC).", "r²SCAN single point, 5 runs (6 atoms): from 12 s (192 k-points, light settings) to 32 s (500 k-points) on 4 vCPUs (Intel Xeon), summing to 1.7 min.", "r²SCAN relaxation (6 atoms, 216 k-points, 6 steps): 11 s on 16 vCPUs (Intel Xeon).", "r²SCAN single point with band energies (6 atoms, 256 k-points, bands at 364 k-points): 13 s on 16 vCPUs (Intel Xeon).", "r²SCAN single point with density of states (6 atoms, 108 k-points, 864-point k-mesh for the density of states): 8 s on 16 vCPUs (Intel Xeon).", "r²SCAN+SOC single point with density of states (6 atoms, 108 k-points, 864-point k-mesh for the density of states): 45 s on 16 vCPUs (Intel Xeon).", "Together these used 28 vCPU-minutes."]}}